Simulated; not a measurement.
{"formula": "La2Co4Ge3As", "space_group": "P4mm", "property": "magnetic moments under pressure", "method": {"name": "r²SCAN, from cells of slightly less and more volume with the shape and atoms relaxed, at 0 K", "program": "dft", "known_error": "In our tests of r²SCAN on three strongly magnetic metals, the net moment's fall with pressure was within 12% of the measured one in two of them, but three times too small in YFe₂, and in 29 crystals whose d ln m/d ln V was 1 or more, another meta-GGA found no magnetic order in half, and typically differed by a factor of two in the rest."}, "notes": ["The remaining notes are on the crystal's structure and ground state.", "r²SCAN puts the magnetic metals Cr, Fe and Co too low in energy beside many of their compounds, so one that has been made can seem unstable, most of all where that element is among its competing phases.", "r²SCAN can give a metal moments that are too large, or that the real one lacks, and can choose the wrong order."], "values": {"log_moment_slope_with_log_volume": 1.31, "hydrostatic_bulk_modulus_GPa": 108}, "structure": {"cell": {"a": 4.154, "c": 9.977}, "sites": [["La", "1a", 0, 0, 0], ["La", "1b", 0.5, 0.5, 0.4992], ["Co", "2c", 0.5, 0, 0.2482], ["Co", "2c", 0.5, 0, 0.7498], ["Ge", "1a", 0, 0, 0.3618], ["Ge", "1a", 0, 0, 0.6399], ["Ge", "1b", 0.5, 0.5, 0.8553], ["As", "1b", 0.5, 0.5, 0.14]], "relaxed_in": "r²SCAN", "starting_structure": "a calculated one, made by putting other elements into a structure from the Materials Project or the Crystallography Open Database and relaxing it with the learned potential PET-OMat"}, "ground_state": {"method": "r²SCAN", "program": "dft", "energy_above_hull_meV_per_atom": 60, "magnetic_order": "ferromagnetic"}, "notes_on_the_results": {"notes": ["With 2% less and more volume (steps of 0.02 in ln V), and the shape and atoms relaxed, in the same magnetic order, the pressure changes by +2.29 and −2.05 GPa, which is a bulk modulus of 108 GPa. Each 1% of volume changes a by 0.28% and c by 0.45%.", "The integral of the spin density's size, which is 0.45 μB per atom, changes by −2.54% when squeezed and by +2.69% when stretched, so d ln m/d ln V is 1.31. The net moment changes by −0.086 and +0.091 μB per formula unit."]}, "run_times": {"this_property": ["r²SCAN relaxation in a fixed cell, 7 runs (10 atoms, 576 k-points, spin-polarised): from 29 s (2 steps) to 50 s (4 steps) on 16 vCPUs (AMD EPYC), summing to 4.3 min."]}}